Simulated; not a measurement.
{"formula": "LiGeSe2", "space_group": "P-1", "property": "point defect", "of": {"defect": "interstitial H"}, "method": {"name": "DD-RSH-CAM supercell at one k-point, with the atoms held where r²SCAN left them after a search in PBEsol, and corrected for its size", "program": "VASP 6.6.1, with our DFT code for the band gap and the permittivities, and pydefect 0.10.1 for the correction", "known_error": "Hydrogen's levels were 0.13 eV from measured ones on average in eight semiconductors."}, "notes": ["Charges from +1 to −1 were calculated, in a supercell of 72 atoms whose images lie 11.8 Å apart. There, at one mean-value k-point, away from Γ, VASP relaxed 13 defect structures with PBEsol, and then, with r²SCAN, the best at each charge that the defect held. A relaxation stops, often at its first step in the second functional, once it is predicted to gain under 4 meV more in the first or 8 meV in the second, and that gain is counted. One that runs out of steps may have up to 50 meV left. The size correction (after Kumagai and Oba) uses a static permittivity of 11 to 22 by axis.", "VASP then ran DD-RSH-CAM on four of the defect's structures and on the perfect cell, with the atoms held. Those are the states that were stable in r²SCAN or might become so, and the hybrid hasn't tested any other charge. The valence-band top is the perfect cell's highest level, moved by r²SCAN's step from its k-point to the true top, and the gap of 2.6 eV is DD-RSH-CAM's by our DFT code. DD-RSH-CAM's share of exact exchange falls from 100% at short range to 17% at long range, which is the inverse of the crystal's electronic permittivity, and is half way between at 0.4 Å.", "Only its likeliest places were calculated, so a lower one may have been missed. Only the nearest neighbours are listed, so longer bonds may be left out.", "The remaining notes are on the crystal's structure and ground state.", "The gap in r²SCAN is typically 20 to 30% too narrow, by our tests."], "structure": {"cell": {"a": 6.873, "b": 8.739, "c": 10.722, "alpha": 74.21, "beta": 76.09, "gamma": 68.93}, "sites": [["Li", "1a", 0, 0, 0], ["Li", "1f", 0.5, 0, 0.5], ["Li", "2i", 0.0093, 0.3525, 0.6913], ["Li", "2i", 0.4697, 0.3136, 0.176], ["Ge", "2i", 0.0405, 0.0275, 0.2948], ["Ge", "2i", 0.0521, 0.742, 0.5962], ["Ge", "2i", 0.0674, 0.616, 0.947], ["Se", "2i", 0.231, 0.3289, 0.4197], ["Se", "2i", 0.2391, 0.1417, 0.0957], ["Se", "2i", 0.2438, 0.0181, 0.7482], ["Se", "2i", 0.2605, 0.6643, 0.0712], ["Se", "2i", 0.2735, 0.5305, 0.7441], ["Se", "2i", 0.2945, 0.7849, 0.3965]], "relaxed_in": "r²SCAN", "starting_structure": "a measured one from the Crystallography Open Database"}, "values": {"host_band_gap_eV": 2.6, "stable_charges": [1, -1], "transition_levels": [{"charges": "+1/-1", "above_valence_band_eV": 1.89, "below_conduction_band_eV": 0.71}]}, "ground_state": {"method": "r²SCAN", "program": "our DFT code", "energy_above_hull_meV_per_atom": 0, "magnetic_order": "none"}, "notes_on_the_results": {"notes": ["As the Fermi level rises through the gap, the defect's charge goes from +1 to −1. (+1/−1) lies 1.89 eV above the valence-band top and 0.71 eV below the conduction-band bottom. It takes more than one electron at once (negative U), and there the charge 0 lies 0.25 eV higher.", "Counting from the valence-band top, the study from r²SCAN's energies, in HSE06's gap of 2.1 eV, has (+1/−1) at 1.48 eV. That puts (+1/−1) 0.59 eV below HSE06's conduction-band bottom.", "At a charge of +1, it has 2 Se at 1.70 to 1.89 Å. At a charge of −1, it has 1 Se at 1.52 Å, and one Se atom has moved 0.8 Å towards it."]}, "run_times": {"this_property": ["Our DFT code, r²SCAN DFPT permittivity and Born charges with their ground state (24 atoms, 30 k-points, further k-points of its own for the field's response): 5.7 min on 16 vCPUs (Intel Xeon).", "Our DFT code, RPA@r²SCAN dielectric matrix at one q-point with its ground state (24 atoms, 2 k-points, 2,382 empty bands, 100 eV screening cutoff): 4.1 min on 16 vCPUs (Intel Xeon).", "Our DFT code, DD-RSH-CAM single point (24 atoms, 18 k-points): 3.0 min on 32 vCPUs (Intel Xeon).", "Our DFT code, DD-RSH-CAM's screened stand-in single point with band energies (24 atoms, 18 k-points, bands at 4 k-points): 4.7 min on 32 vCPUs (Intel Xeon).", "Our DFT code, r²SCAN single point (24 atoms, 18 k-points): 18 s on 4 vCPUs (AMD EPYC).", "Our DFT code, HSE06 single point with band energies (24 atoms, 18 k-points, bands at 4 k-points): 3.5 min on 32 vCPUs (AMD EPYC).", "Our DFT code, r²SCAN single point with band energies (24 atoms, 48 k-points, bands at 4 k-points): 17 s on 16 vCPUs (AMD EPYC).", "Our DFT code, r²SCAN DFPT Γ-point phonons, permittivity and Born charges with their ground state (24 atoms, 30 k-points, further k-points of its own for the field's response): 5.2 min on 16 vCPUs (AMD EPYC).", "Our DFT code, r²SCAN DFPT Γ-point phonons with their ground state (24 atoms, 120 k-points): 8.8 min on 16 vCPUs (AMD EPYC).", "pydefect, finite-size charge corrections, 32 runs: 3 to 6 s each on 4 vCPUs (AMD EPYC), summing to 1.9 min.", "Its runs, timed or not, include those on the perfect crystal, and the semilocal search for the defect's structures."]}}